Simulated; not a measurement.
{"material": "amorphous Ge₃₄Se₅₀Te₁₆", "nominal_atomic_percent": {"Ge": 34.0, "Se": 50.0, "Te": 16.0}, "how_its_cells_were_made": "A learned potential (a NEP) cooled 6 melts of about 100 atoms (starting temperature 1200 K) at 0.7 K/ps, under 0.3 GPa, and another, PET-MAD, annealed them. VASP, in r²SCAN+rVV10 without spin, then relaxed each glass's atoms and volume at 0 K. The melts were cooled under a load, which was chosen to bring six trial glasses near their measured densities. So fast a quench leaves more disorder than a real glass has, and the composition may really crystallise or unmix.", "cell": "Number 4 of 6. One cell's values scatter about the glass's.", "atoms_in_the_cell": {"Ge": 34, "Se": 50, "Te": 16}, "structure": {"method": "A learned potential's quench, last relaxed in r²SCAN+rVV10 by our DFT code.", "cubic_cell_side_angstrom": 14.576, "positions_angstrom": {"Ge": [[10.57, 0.84, 4.81], [10.59, 11.87, 12.37], [5.38, 6.64, 7.06], [13.11, 1.63, 14.22], [7.61, 3.14, 14.02], [0.61, 9.67, 9.82], [10.33, 6.0, 9.43], [3.86, 13.75, 13.89], [6.88, 9.98, 4.07], [11.62, 11.37, 8.38], [8.92, 8.93, 13.76], [13.96, 1.05, 3.31], [7.44, 5.18, 10.35], [14.26, 6.15, 3.83], [7.8, 6.59, 4.89], [9.62, 8.17, 2.16], [4.3, 12.06, 3.48], [2.66, 1.88, 11.77], [14.17, 7.18, 1.09], [8.04, 0.59, 7.45], [1.2, 8.13, 12.86], [2.74, 5.16, 5.08], [2.88, 1.6, 0.98], [11.59, 5.8, 6.04], [2.2, 2.45, 8.23], [12.81, 12.49, 4.81], [5.98, 2.64, 2.11], [3.36, 10.68, 13.18], [7.3, 14.28, 3.92], [4.9, 0.18, 9.28], [11.78, 9.0, 3.26], [1.71, 13.24, 4.62], [3.71, 9.82, 10.88], [8.21, 12.65, 9.91]], "Se": [[6.2, 4.98, 5.51], [13.49, 9.4, 8.3], [2.81, 3.18, 13.69], [12.13, 2.44, 3.94], [6.57, 1.16, 0.32], [10.59, 9.49, 12.18], [12.73, 5.57, 2.11], [9.71, 2.91, 12.98], [11.03, 10.92, 4.44], [3.85, 3.63, 2.18], [9.41, 0.07, 2.89], [9.85, 5.76, 4.14], [13.29, 13.44, 2.68], [7.27, 7.76, 2.83], [5.39, 5.76, 9.25], [9.28, 2.23, 6.22], [2.5, 11.04, 9.22], [1.18, 0.98, 4.83], [5.27, 11.72, 14.01], [2.23, 12.54, 2.4], [2.77, 8.79, 14.51], [4.66, 0.52, 11.68], [8.35, 12.63, 12.27], [3.47, 3.21, 6.4], [9.8, 6.9, 0.16], [9.17, 10.8, 8.8], [8.82, 7.03, 10.93], [7.63, 4.29, 1.55], [4.53, 9.73, 3.56], [6.3, 12.8, 2.36], [0.7, 0.55, 11.52], [10.52, 7.39, 7.55], [13.36, 13.82, 13.96], [0.33, 4.52, 5.31], [1.44, 7.14, 2.62], [3.87, 13.05, 5.6], [2.93, 3.59, 10.16], [8.94, 10.33, 1.11], [0.19, 6.14, 13.65], [2.67, 0.09, 8.39], [6.14, 1.86, 8.11], [5.85, 12.56, 9.32], [11.71, 13.95, 6.31], [9.3, 0.11, 9.38], [5.93, 1.59, 4.23], [9.07, 3.99, 9.09], [0.25, 11.73, 5.8], [0.19, 2.28, 1.4], [13.0, 7.86, 5.04], [1.9, 12.5, 13.14]], "Te": [[12.31, 12.69, 10.63], [6.46, 8.27, 13.01], [7.61, 12.99, 6.11], [13.7, 2.53, 11.83], [6.25, 9.38, 10.48], [14.14, 2.62, 8.24], [14.17, 10.06, 12.2], [6.03, 4.08, 12.21], [2.28, 7.56, 10.5], [7.21, 8.5, 6.62], [10.95, 2.61, 0.66], [14.08, 5.39, 8.51], [13.11, 9.58, 1.1], [2.94, 7.33, 6.86], [12.56, 5.78, 10.75], [11.25, 12.66, 0.2]]}}, "density": {"method": "The volume that VASP's r²SCAN+rVV10 gave after the learned potential's quench.", "known_error": "It was about 4% under the measured density in 32 chalcogenide glasses and films.", "g_per_cm3": 4.54}, "thermal_conductivity": {"method": "Calculated by the harmonic theory of Allen and Feldman, in r²SCAN+rVV10 without spin, by our plane-wave PAW DFT code. That relaxed the cell's atoms again at its volume, to 0.003 eV/Å, and found its force constants by perturbation theory, at 300 eV and Γ. They were interpolated to 4×4×4 wavevectors, with the long-ranged forces of the Born charges. A mode's diffusivity sums its couplings to the others by the heat flux, and we gave that sum's delta function a Gaussian's standard deviation of 0.37 meV, which is four spacings of the lower half of the modes. The modes have Bose–Einstein statistics, and the structure is frozen at every temperature. Anharmonicity, the long free paths of sound waves, any electrons' heat and a film's interfaces are left out.", "known_error": "It usually reads low, and it failed its check on changes. For about 35 chalcogenide glasses and films at room temperature, it gave a median of about 0.75 of the measured value, and 0.6 to 1.15 for eight in ten. Most bulk selenides read about 0.7, as did Ge₂Sb₂Te₅, the best-measured film, while one laboratory's films and two Te-rich glasses mostly read high. It followed the changes among bulk Ge–Ga–Se glasses, but among like tellurides it did worse than assuming none. Other temperatures are unchecked, and many such glasses soften or crystallise below 600 K.", "at_300_k_w_per_m_k": 0.152, "along_x_y_and_z_at_300_k_w_per_m_k": [0.189, 0.11, 0.157], "by_temperature_w_per_m_k": {"100 K": 0.138, "150 K": 0.146, "200 K": 0.149, "250 K": 0.151, "300 K": 0.152, "400 K": 0.153, "500 K": 0.154, "600 K": 0.154}}, "dielectric_response": {"method": "Perturbation theory in r²SCAN+rVV10 by our DFT code, on one shifted k-point, with the ions' part from the harmonic modes at Γ. One soft mode can dominate that part in a cell.", "known_error": "These weren't checked against measurements, and defect levels in a quenched cell's gap can inflate them. In 99 chalcogenide cells the electronic constant was a median 6% above that of a method in VASP, and the static one 9%. In this cell, the program warned that the k-points may be too few for this response.", "electronic_dielectric_constant": 8.38, "static_dielectric_constant": 12.7, "mean_born_charges_e": {"Ge": 2.36, "Se": -1.44, "Te": -0.5}}, "run_times": ["r²SCAN+rVV10 relaxation, perturbation theory with a field and Allen–Feldman sums in our DFT code (100 atoms): 1,296 s on 16 vCPUs (AMD EPYC)."]}